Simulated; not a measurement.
{"formula": "GaTa(PO4)2(SO4)", "space_group": "Cc", "property": "infrared spectrum", "method": {"name": "r²SCAN, from the harmonic vibrations at Γ and the Born charges", "program": "dft", "known_error": "In our tests of r²SCAN on 200 measured infrared and Raman lines of 41 crystals, half of the frequencies were within 1.6% and nine in ten within 7%, soft ones worst, but no intensity was compared with a measurement."}, "notes": ["By symmetry, the optical modes are 49A′ + 50A″, seen in both Raman and infrared spectra.", "Only a few kinds of bond are examined in naming a mode's motion, so it may also stretch others.", "The lines are at their harmonic, transverse frequencies, and a negative one is imaginary. Stability away from Γ wasn't calculated. Intensities are areas, averaged over directions and for a mole of the formula as it's written. A relative one has the largest as 100. Brackets give the direction of the field that is absorbed. Only the main shares of the kinetic energy are given.", "The values leave out spin–orbit coupling.", "The remaining notes are on the crystal's structure and ground state.", "In a wide-gap oxide of Ti, V, Nb, Ta, Mo or W, the gap in r²SCAN is typically 0 to 15% below the measured edge of absorption, by our tests."], "caution": "Some of these results are doubtful; see the notes after them.", "structure": {"cell": {"a": 14.775, "b": 8.542, "c": 8.824, "beta": 124.33}, "sites": [["Ga", "4a", -0.0072, 0.2483, -0.0009], ["Ta", "4a", 0.215, 0.2583, 0.6424], ["P", "4a", 0.0943, 0.4707, 0.8118], ["P", "4a", 0.4628, 0.408, 0.8044], ["S", "4a", 0.2521, 0.1069, 0.3246], ["O", "4a", 0.0398, 0.3662, 0.8717], ["O", "4a", 0.0169, 0.4281, 0.1505], ["O", "4a", 0.0699, 0.1697, 0.4669], ["O", "4a", 0.1487, 0.1712, 0.1773], ["O", "4a", 0.1832, 0.4263, 0.4755], ["O", "4a", 0.1653, 0.369, 0.7677], ["O", "4a", 0.2683, 0.1278, 0.5055], ["O", "4a", 0.2526, 0.0671, 0.8027], ["O", "4a", 0.3408, 0.1749, 0.3207], ["O", "4a", 0.3662, 0.3262, 0.8005], ["O", "4a", 0.4633, 0.4199, 0.3367], ["O", "4a", 0.448, 0.3764, 0.6239]], "relaxed_in": "r²SCAN", "starting_structure": "a calculated one from the Materials Project"}, "values": {"infrared_active_lines": 99, "strongest_line_cm-1": null, "as_calculated_for_the_unstable_structure": {"strongest_line_cm-1": 863, "its_intensity_km_per_mol": 2766, "total_intensity_km_per_mol": 19145, "highest_polar_longitudinal_frequency_cm-1": 1350, "lines": [{"frequency_cm-1": -34, "symmetry": "A″ (∥ b)", "relative_intensity": 0, "raman_active": true, "kinetic_energy": "O 97%"}, {"frequency_cm-1": 61, "symmetry": "A″ (∥ b)", "relative_intensity": 0, "raman_active": true, "kinetic_energy": "O 91%", "motion": "turns PO₄ groups"}, {"frequency_cm-1": 67, "symmetry": "A′ (⊥ b)", "relative_intensity": 0, "raman_active": true, "kinetic_energy": "O 80%"}, {"frequency_cm-1": 103, "symmetry": "A′ (⊥ b)", "relative_intensity": 0, "raman_active": true, "kinetic_energy": "O 83%", "motion": "turns SO₄ groups"}, {"frequency_cm-1": 105, "symmetry": "A″ (∥ b)", "relative_intensity": 0, "raman_active": true, "kinetic_energy": "O 85%"}, {"frequency_cm-1": 114, "symmetry": "A′ (⊥ b)", "relative_intensity": 0, "raman_active": true, "kinetic_energy": "O 55%, Ga 20%, Ta 19%"}, {"frequency_cm-1": 123, "symmetry": "A′ (⊥ b)", "relative_intensity": 0, "raman_active": true, "kinetic_energy": "O 76%"}, {"frequency_cm-1": 126, "symmetry": "A″ (∥ b)", "relative_intensity": 0, "raman_active": true, "kinetic_energy": "O 56%, Ta 23%, Ga 16%"}, {"frequency_cm-1": 132, "symmetry": "A′ (⊥ b)", "relative_intensity": 0, "raman_active": true, "kinetic_energy": "O 39%, Ga 23%, Ta 21%"}, {"frequency_cm-1": 137, "symmetry": "A′ (⊥ b)", "relative_intensity": 0, "raman_active": true, "kinetic_energy": "O 83%"}, {"frequency_cm-1": 138, "symmetry": "A″ (∥ b)", "relative_intensity": 0, "raman_active": true, "kinetic_energy": "O 58%, P 20%", "motion": "shifts PO₄ groups"}, {"frequency_cm-1": 141, "symmetry": "A″ (∥ b)", "relative_intensity": 0, "raman_active": true, "kinetic_energy": "Ta 51%, O 26%"}, {"frequency_cm-1": 144, "symmetry": "A″ (∥ b)", "relative_intensity": 0, "raman_active": true, "kinetic_energy": "Ta 52%, O 32%"}, {"frequency_cm-1": 148, "symmetry": "A′ (⊥ b)", "relative_intensity": 1, "raman_active": true, "kinetic_energy": "O 61%, Ta 16%"}, {"frequency_cm-1": 151, "symmetry": "A′ (⊥ b)", "relative_intensity": 1, "raman_active": true, "kinetic_energy": "O 47%, Ta 38%"}, {"frequency_cm-1": 154, "symmetry": "A″ (∥ b)", "relative_intensity": 0, "raman_active": true, "kinetic_energy": "O 59%, Ga 30%"}, {"frequency_cm-1": 177, "symmetry": "A′ (⊥ b)", "relative_intensity": 0, "raman_active": true, "kinetic_energy": "O 70%, P 20%", "motion": "shifts PO₄ groups"}, {"frequency_cm-1": 178, "symmetry": "A″ (∥ b)", "relative_intensity": 0, "raman_active": true, "kinetic_energy": "O 63%, Ga 25%"}, {"frequency_cm-1": 183, "symmetry": "A′ (⊥ b)", "relative_intensity": 0, "raman_active": true, "kinetic_energy": "O 56%, Ga 26%"}, {"frequency_cm-1": 187, "symmetry": "A″ (∥ b)", "relative_intensity": 2, "raman_active": true, "kinetic_energy": "O 64%, Ga 21%"}, {"frequency_cm-1": 192, "symmetry": "A′ (⊥ b)", "relative_intensity": 3, "raman_active": true, "kinetic_energy": "O 75%"}, {"frequency_cm-1": 205, "symmetry": "A″ (∥ b)", "relative_intensity": 0, "raman_active": true, "kinetic_energy": "O 76%"}, {"frequency_cm-1": 206, "symmetry": "A″ (∥ b)", "relative_intensity": 0, "raman_active": true, "kinetic_energy": "O 70%"}, {"frequency_cm-1": 212, "symmetry": "A′ (⊥ b)", "relative_intensity": 3, "raman_active": true, "kinetic_energy": "O 81%"}, {"frequency_cm-1": 229, "symmetry": "A′ (⊥ b)", "relative_intensity": 17, "raman_active": true, "kinetic_energy": "O 69%, Ga 15%"}, {"frequency_cm-1": 231, "symmetry": "A″ (∥ b)", "relative_intensity": 0, "raman_active": true, "kinetic_energy": "O 70%, Ga 18%"}, {"frequency_cm-1": 232, "symmetry": "A″ (∥ b)", "relative_intensity": 4, "raman_active": true, "kinetic_energy": "O 76%"}, {"frequency_cm-1": 240, "symmetry": "A′ (⊥ b)", "relative_intensity": 3, "raman_active": true, "kinetic_energy": "O 65%, Ta 16%, Ga 16%"}, {"frequency_cm-1": 240, "symmetry": "A″ (∥ b)", "relative_intensity": 6, "raman_active": true, "kinetic_energy": "O 77%"}, {"frequency_cm-1": 246, "symmetry": "A″ (∥ b)", "relative_intensity": 2, "raman_active": true, "kinetic_energy": "O 67%"}, {"frequency_cm-1": 250, "symmetry": "A′ (⊥ b)", "relative_intensity": 7, "raman_active": true, "kinetic_energy": "O 52%, Ga 41%"}, {"frequency_cm-1": 254, "symmetry": "A″ (∥ b)", "relative_intensity": 0, "raman_active": true, "kinetic_energy": "O 58%, Ga 27%"}, {"frequency_cm-1": 255, "symmetry": "A′ (⊥ b)", "relative_intensity": 5, "raman_active": true, "kinetic_energy": "O 87%", "motion": "turns PO₄ groups"}, {"frequency_cm-1": 264, "symmetry": "A′ (⊥ b)", "relative_intensity": 4, "raman_active": true, "kinetic_energy": "O 52%, Ga 21%, Ta 15%"}, {"frequency_cm-1": 269, "symmetry": "A″ (∥ b)", "relative_intensity": 0, "raman_active": true, "kinetic_energy": "O 46%, Ga 28%, Ta 23%"}, {"frequency_cm-1": 273, "symmetry": "A′ (⊥ b)", "relative_intensity": 2, "raman_active": true, "kinetic_energy": "O 80%"}, {"frequency_cm-1": 294, "symmetry": "A″ (∥ b)", "relative_intensity": 18, "raman_active": true, "kinetic_energy": "O 83%"}, {"frequency_cm-1": 303, "symmetry": "A″ (∥ b)", "relative_intensity": 0, "raman_active": true, "kinetic_energy": "O 78%"}, {"frequency_cm-1": 304, "symmetry": "A′ (⊥ b)", "relative_intensity": 9, "raman_active": true, "kinetic_energy": "O 86%"}, {"frequency_cm-1": 322, "symmetry": "A′ (⊥ b)", "relative_intensity": 7, "raman_active": true, "kinetic_energy": "O 88%"}, {"frequency_cm-1": 326, "symmetry": "A′ (⊥ b)", "relative_intensity": 16, "raman_active": true, "kinetic_energy": "O 84%"}, {"frequency_cm-1": 333, "symmetry": "A″ (∥ b)", "relative_intensity": 8, "raman_active": true, "kinetic_energy": "O 83%"}, {"frequency_cm-1": 361, "symmetry": "A′ (⊥ b)", "relative_intensity": 12, "raman_active": true, "kinetic_energy": "O 76%, Ga 19%"}, {"frequency_cm-1": 363, "symmetry": "A″ (∥ b)", "relative_intensity": 0, "raman_active": true, "kinetic_energy": "O 90%", "motion": "bends PO₄ groups"}, {"frequency_cm-1": 371, "symmetry": "A″ (∥ b)", "relative_intensity": 2, "raman_active": true, "kinetic_energy": "O 76%"}, {"frequency_cm-1": 378, "symmetry": "A″ (∥ b)", "relative_intensity": 2, "raman_active": true, "kinetic_energy": "O 89%"}, {"frequency_cm-1": 400, "symmetry": "A′ (⊥ b)", "relative_intensity": 3, "raman_active": true, "kinetic_energy": "O 97%", "motion": "bends PO₄ groups"}, {"frequency_cm-1": 412, "symmetry": "A″ (∥ b)", "relative_intensity": 4, "raman_active": true, "kinetic_energy": "O 95%", "motion": "bends PO₄ groups"}, {"frequency_cm-1": 417, "symmetry": "A′ (⊥ b)", "relative_intensity": 0, "raman_active": true, "kinetic_energy": "O 97%", "motion": "bends PO₄ groups"}, {"frequency_cm-1": 419, "symmetry": "A′ (⊥ b)", "relative_intensity": 0, "raman_active": true, "kinetic_energy": "O 94%", "motion": "bends PO₄ groups"}, {"frequency_cm-1": 432, "symmetry": "A′ (⊥ b)", "relative_intensity": 0, "raman_active": true, "kinetic_energy": "O 95%", "motion": "bends PO₄ groups"}, {"frequency_cm-1": 435, "symmetry": "A″ (∥ b)", "relative_intensity": 1, "raman_active": true, "kinetic_energy": "O 92%", "motion": "bends PO₄ groups"}, {"frequency_cm-1": 441, "symmetry": "A″ (∥ b)", "relative_intensity": 0, "raman_active": true, "kinetic_energy": "O 95%"}, {"frequency_cm-1": 450, "symmetry": "A″ (∥ b)", "relative_intensity": 0, "raman_active": true, "kinetic_energy": "O 95%"}, {"frequency_cm-1": 451, "symmetry": "A′ (⊥ b)", "relative_intensity": 0, "raman_active": true, "kinetic_energy": "O 95%"}, {"frequency_cm-1": 458, "symmetry": "A′ (⊥ b)", "relative_intensity": 0, "raman_active": true, "kinetic_energy": "O 97%", "motion": "bends SO₄ groups"}, {"frequency_cm-1": 463, "symmetry": "A″ (∥ b)", "relative_intensity": 0, "raman_active": true, "kinetic_energy": "O 97%", "motion": "bends SO₄ groups"}, {"frequency_cm-1": 521, "symmetry": "A′ (⊥ b)", "relative_intensity": 0, "raman_active": true, "kinetic_energy": "O 66%, P 32%", "motion": "bends PO₄ groups"}, {"frequency_cm-1": 544, "symmetry": "A″ (∥ b)", "relative_intensity": 0, "raman_active": true, "kinetic_energy": "O 64%, P 33%", "motion": "bends PO₄ groups"}, {"frequency_cm-1": 551, "symmetry": "A′ (⊥ b)", "relative_intensity": 1, "raman_active": true, "kinetic_energy": "O 54%, P 39%", "motion": "bends PO₄ groups"}, {"frequency_cm-1": 558, "symmetry": "A″ (∥ b)", "relative_intensity": 1, "raman_active": true, "kinetic_energy": "O 63%, P 30%", "motion": "bends PO₄ groups"}, {"frequency_cm-1": 577, "symmetry": "A″ (∥ b)", "relative_intensity": 0, "raman_active": true, "kinetic_energy": "O 48%, P 43%", "motion": "bends PO₄ groups"}, {"frequency_cm-1": 579, "symmetry": "A′ (⊥ b)", "relative_intensity": 3, "raman_active": true, "kinetic_energy": "O 56%, P 22%, S 19%", "motion": "bends SO₄ groups"}, {"frequency_cm-1": 584, "symmetry": "A″ (∥ b)", "relative_intensity": 0, "raman_active": true, "kinetic_energy": "O 61%, P 19%, S 19%", "motion": "bends SO₄ groups"}, {"frequency_cm-1": 584, "symmetry": "A′ (⊥ b)", "relative_intensity": 0, "raman_active": true, "kinetic_energy": "O 46%, P 41%"}, {"frequency_cm-1": 596, "symmetry": "A″ (∥ b)", "relative_intensity": 0, "raman_active": true, "kinetic_energy": "P 53%, O 41%", "motion": "bends PO₄ groups"}, {"frequency_cm-1": 603, "symmetry": "A′ (⊥ b)", "relative_intensity": 0, "raman_active": true, "kinetic_energy": "O 56%, P 32%", "motion": "bends PO₄ groups"}, {"frequency_cm-1": 609, "symmetry": "A′ (⊥ b)", "relative_intensity": 0, "raman_active": true, "kinetic_energy": "O 61%, S 28%", "motion": "bends SO₄ groups"}, {"frequency_cm-1": 610, "symmetry": "A″ (∥ b)", "relative_intensity": 0, "raman_active": true, "kinetic_energy": "O 63%, S 30%", "motion": "bends SO₄ groups"}, {"frequency_cm-1": 625, "symmetry": "A′ (⊥ b)", "relative_intensity": 10, "raman_active": true, "kinetic_energy": "O 58%, P 41%", "motion": "bends PO₄ groups"}, {"frequency_cm-1": 631, "symmetry": "A″ (∥ b)", "relative_intensity": 0, "raman_active": true, "kinetic_energy": "O 59%, P 37%", "motion": "bends PO₄ groups"}, {"frequency_cm-1": 647, "symmetry": "A′ (⊥ b)", "relative_intensity": 1, "raman_active": true, "kinetic_energy": "O 61%, P 31%", "motion": "bends PO₄ groups"}, {"frequency_cm-1": 658, "symmetry": "A″ (∥ b)", "relative_intensity": 0, "raman_active": true, "kinetic_energy": "O 63%, P 31%", "motion": "bends PO₄ groups"}, {"frequency_cm-1": 671, "symmetry": "A′ (⊥ b)", "relative_intensity": 3, "raman_active": true, "kinetic_energy": "O 70%, S 25%", "motion": "bends SO₄ groups"}, {"frequency_cm-1": 678, "symmetry": "A″ (∥ b)", "relative_intensity": 0, "raman_active": true, "kinetic_energy": "O 72%, S 25%", "motion": "bends SO₄ groups"}, {"frequency_cm-1": 863, "symmetry": "A′ (⊥ b)", "relative_intensity": 100, "raman_active": true, "kinetic_energy": "O 68%, P 31%", "motion": "stretches P–O antisymmetrically"}, {"frequency_cm-1": 891, "symmetry": "A′ (⊥ b)", "relative_intensity": 68, "raman_active": true, "kinetic_energy": "O 79%, P 20%", "motion": "stretches P–O antisymmetrically"}, {"frequency_cm-1": 894, "symmetry": "A″ (∥ b)", "relative_intensity": 28, "raman_active": true, "kinetic_energy": "O 78%, P 21%", "motion": "stretches P–O antisymmetrically"}, {"frequency_cm-1": 950, "symmetry": "A″ (∥ b)", "relative_intensity": 91, "raman_active": true, "kinetic_energy": "O 67%, S 20%"}, {"frequency_cm-1": 975, "symmetry": "A″ (∥ b)", "relative_intensity": 2, "raman_active": true, "kinetic_energy": "O 78%, P 18%", "motion": "stretches P–O"}, {"frequency_cm-1": 990, "symmetry": "A′ (⊥ b)", "relative_intensity": 26, "raman_active": true, "kinetic_energy": "O 66%, S 32%", "motion": "stretches S–O antisymmetrically"}, {"frequency_cm-1": 1021, "symmetry": "A′ (⊥ b)", "relative_intensity": 9, "raman_active": true, "kinetic_energy": "O 83%, P 16%", "motion": "stretches P–O"}, {"frequency_cm-1": 1023, "symmetry": "A″ (∥ b)", "relative_intensity": 0, "raman_active": true, "kinetic_energy": "O 81%, P 17%", "motion": "stretches P–O"}, {"frequency_cm-1": 1039, "symmetry": "A′ (⊥ b)", "relative_intensity": 23, "raman_active": true, "kinetic_energy": "O 81%", "motion": "stretches S–O"}, {"frequency_cm-1": 1065, "symmetry": "A″ (∥ b)", "relative_intensity": 1, "raman_active": true, "kinetic_energy": "O 90%", "motion": "stretches S–O"}, {"frequency_cm-1": 1115, "symmetry": "A′ (⊥ b)", "relative_intensity": 6, "raman_active": true, "kinetic_energy": "O 96%", "motion": "stretches P–O"}, {"frequency_cm-1": 1117, "symmetry": "A″ (∥ b)", "relative_intensity": 1, "raman_active": true, "kinetic_energy": "O 86%", "motion": "stretches P–O"}, {"frequency_cm-1": 1126, "symmetry": "A′ (⊥ b)", "relative_intensity": 2, "raman_active": true, "kinetic_energy": "O 80%, P 18%", "motion": "stretches P–O"}, {"frequency_cm-1": 1144, "symmetry": "A″ (∥ b)", "relative_intensity": 4, "raman_active": true, "kinetic_energy": "O 84%, P 15%", "motion": "stretches P–O"}, {"frequency_cm-1": 1148, "symmetry": "A′ (⊥ b)", "relative_intensity": 10, "raman_active": true, "kinetic_energy": "O 75%, P 16%", "motion": "stretches P–O"}, {"frequency_cm-1": 1170, "symmetry": "A′ (⊥ b)", "relative_intensity": 7, "raman_active": true, "kinetic_energy": "O 67%, P 33%", "motion": "stretches P–O antisymmetrically"}, {"frequency_cm-1": 1174, "symmetry": "A″ (∥ b)", "relative_intensity": 19, "raman_active": true, "kinetic_energy": "O 67%, S 26%", "motion": "stretches S–O antisymmetrically"}, {"frequency_cm-1": 1200, "symmetry": "A″ (∥ b)", "relative_intensity": 3, "raman_active": true, "kinetic_energy": "O 65%, P 19%, S 16%", "motion": "stretches P–O antisymmetrically"}, {"frequency_cm-1": 1204, "symmetry": "A″ (∥ b)", "relative_intensity": 4, "raman_active": true, "kinetic_energy": "O 66%, S 19%"}, {"frequency_cm-1": 1220, "symmetry": "A′ (⊥ b)", "relative_intensity": 45, "raman_active": true, "kinetic_energy": "O 63%, P 29%", "motion": "stretches P–O antisymmetrically"}, {"frequency_cm-1": 1232, "symmetry": "A″ (∥ b)", "relative_intensity": 26, "raman_active": true, "kinetic_energy": "O 61%, P 26%", "motion": "stretches P–O antisymmetrically"}, {"frequency_cm-1": 1255, "symmetry": "A′ (⊥ b)", "relative_intensity": 21, "raman_active": true, "kinetic_energy": "O 60%, S 33%", "motion": "stretches S–O antisymmetrically"}, {"frequency_cm-1": 1272, "symmetry": "A′ (⊥ b)", "relative_intensity": 18, "raman_active": true, "kinetic_energy": "O 67%, S 19%"}, {"frequency_cm-1": 1350, "symmetry": "A″ (∥ b)", "relative_intensity": 0, "raman_active": true, "kinetic_energy": "O 62%, P 22%, S 16%", "motion": "stretches P–O antisymmetrically"}]}}, "ground_state": {"method": "r²SCAN", "program": "dft", "energy_above_hull_meV_per_atom": 10, "magnetic_order": "none"}, "notes_on_the_results": {"notes": ["The second strongest line, at 950 cm⁻¹, is 91% as strong as the strongest, so a small error could make them change places. No line or strength counts as a value, since the structure is unstable.", "The Born charges, as means over directions and each element's atoms, are 3.73 for Ga, 6.67 for Ta, 4.25 for P, 4.25 for S and −1.93 for O. A line's dipole needn't follow from the mean Born charges, since their principal values run from 3.21 to 5.59 for P, from 3.27 to 5.52 for S and from −5.15 to −0.83 for O.", "An imaginary frequency means that in r²SCAN the crystal would distort along that vibration. Moving the atoms along the vibration at 34i cm⁻¹ would lower the space group to P1."]}, "run_times": {"this_property": ["r²SCAN DFPT Γ-point phonons, permittivity and Born charges with their ground state (34 atoms, 24 k-points, further k-points of its own for the field's response): 3.7 min on 16 vCPUs (Intel Xeon)."]}}